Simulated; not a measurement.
{"formula": "AlN", "crystal": "AlN", "space_group": "P6_3mc", "property": "how much a point defect lowers the lattice thermal conductivity", "of": {"defect": "Re on Al's site", "site": "2b (0.3333, 0.6667, 0.0017)", "charge": 0, "unpaired_electrons": 0, "guest's_distance_from_that_site_in_r²SCAN_Å": 0.41, "masses_amu": {"Re": 186.2, "Al": 27.0}, "1e20_per_cm3_as_percent_of_the_atoms": 0.1}, "series": ["Defects on Al's site in AlN, at a charge of 0, as scatterers of heat", "Re on Al's site in AlN, at each charge, as a scatterer of heat", "Re on Al's site in different crystals, at a charge of 0, as a scatterer of heat"], "method": {"programs": "VASP 6.6.1 for the forces, phono3py 4.13 for three-phonon scattering and the Boltzmann equation, FourPhonon 1.3 for four-phonon scattering, and our own scripts for the sum over the three lowest branches, isotope scattering (by Tamura's formula), relaxations, force constants and T-matrix", "steps": ["The defect's spin and starting structure were taken from a separate search of ours in VASP, among several structures. By that search's energies in r²SCAN, set against HSE06's band edges, this is its stable charge for Fermi levels from 3.3 to 4.45 eV above the valence-band top, in a gap of 5.6 eV.", "It was relaxed in r²SCAN in supercells of 72 and 192 sites, and from r²SCAN's structure in HSE06 and in PBEsol in 72, each at that method's own lattice constants. Since one k-point can distort a defect in the small supercell, r²SCAN relaxed it there with 3 symmetric ones, and the force that one alone then leaves was taken out of the other two methods' relaxations. Its distances and stretching constants are given for the large supercell in r²SCAN, and for the small one in the other two.", "In each of those, force constants were calculated for the guest and its first neighbours, and for any far-moved or spin-bearing atoms and their neighbours, by moves of ±0.02 Å, with symmetry used for equivalent atoms. In r²SCAN's small supercell that was done for the nearest 18 atoms, out to about the second neighbours, and every method takes the outer ones' part from there. HSE06 and PBEsol take the change from the small supercell to the large one from r²SCAN. Further out, to about 9 Å, the change in the force constants comes from the defect's strain and the pure crystal's third-order constants.", "Each phonon's rate of scattering is the T-matrix's, which holds to all orders for one defect in an endless crystal (after Mingo and others, 2010). It's averaged over the defect's orientations, multiplied by the concentration, and added to the phonon's other rates. A rate that is given for a frequency is a weighted mean over the phonons within about 12% of it, each scaled to it as the fourth power (or within about 20% and as the square, for the pure crystal's). So near a sharp resonance it can be far from the rate at that very frequency. Mass and bonds interfere, so their separate parts don't add up to the whole. A resonance here is a frequency at which one scattering channel's phase shift rises through an odd multiple of π/2, where that channel scatters as strongly as it can. It may be sharp or very broad, and is counted only if the shift goes on by at least 0.1π before it falls back. The shifts are found with the crystal's spectrum smoothed over about 0.2% of its highest frequency, so a resonance that needs a sharper feature of that spectrum, such as a flat band's edge, isn't counted. In 200 tests on coarser grids of frequencies and wavevectors, 96% gave the same result within 3%. In the others the lowest resonance moved by up to 60%, or was found on only one grid.", "The pure crystal was relaxed in each method, at 0 K and with no thermal expansion. HSE06's was relaxed in r²SCAN with the hybrid's change in the forces and stress added, as found in a supercell of 72 atoms.", "Its harmonic force constants come from moving each atom by ±0.02 Å, in r²SCAN in a supercell of 192 atoms. HSE06's and PBEsol's are those, plus the method's own difference from r²SCAN in 72 atoms. Each supercell has one k-point, away from Γ, and a cutoff of 420 eV. The dipoles' long-range part has VASP's Born charges in PBEsol, and the electronic permittivity in r²SCAN from our DFT code. It's multiplied by 1.01 in HSE06 and 0.92 in PBEsol, as fitted to their distant force constants.", "Its third- and fourth-order constants were fitted to the forces in small, randomly shaken supercells, in r²SCAN and in PBEsol. HSE06 has no fit of its own. It takes r²SCAN's, with the third order multiplied by 0.99, the ratio of the two methods' cubic forces in one shaken supercell.", "The conductivity is the lattice's alone, with three-phonon, four-phonon and natural isotope scattering, and is a mean over directions unless one is named. Relaxation times were summed over a mesh of 10,625 wavevectors, except in the three lowest branches, which our own script summed over 6,000 distinct ones that crowd towards Γ. There the three- and four-phonon rates are interpolated, with the three-phonon ones near Γ calculated on meshes two and four times as fine. For longer waves than were calculated, both are taken to fall as the square of the frequency. What the full solution of the Boltzmann equation adds to the relaxation times' result was taken from a mesh of 2,025 wavevectors, and the tunnelling between branches was added."], "known_error": "This method missed our pass mark against measurements at 300 K. For 11 impurities that give few free carriers, r²SCAN's added thermal resistivity is typically off by a factor of 1.6, either way, where the mark was 1.5. The worst three are off by 2.5 to 3, and the conductivity itself typically by 22%. Of 21 pairs of their samples that differ clearly, 15 are in the right order. A twelfth impurity gave no result. The change in the force constants is cut off beyond the nearest atoms, in every method alike. Against r²SCAN's own forces for a frozen sound wave, on ten dopants, that put the bonds' part of the scattering off by about 10% in the middle of the acoustic band, and by a typical factor of 1.5 (2.7 at worst) at the lowest frequencies tested, either way. Against published calculations of 12 defects, r²SCAN's added resistivity is within 40% for nine. For three shallow dopants it's about two to four times smaller than theirs, which we haven't explained."}, "results": {"r²SCAN": {"mean_conductivity_at_300_K_W_per_m_K": {"pure": 339, "1e17 per cm³": 335, "1e18 per cm³": 310, "1e19 per cm³": 225, "1e20 per cm³": 96.8, "1e21 per cm³": 24.6}, "defects_per_cm3_that_lower_it_by": {"a tenth": 1.2e+18, "half": 2.7e+19}, "with_1e20_defects_per_cm3": {"fall_at_300_K_percent": 71, "added_thermal_resistivity_at_300_K_m_K_per_kW": 7.4, "conductivity_at_300_K_with_part_of_the_scattering_W_per_m_K": {"the change of mass alone": 118, "the change of the bonds alone": 197}, "other_conductivities_W_per_m_K": {"across c, at 300 K": {"pure": 347, "with_defects": 95.4}, "along c, at 300 K": {"pure": 324, "with_defects": 99.5}, "at 200 K": {"pure": 724, "with_defects": 117}, "at 400 K": {"pure": 219, "with_defects": 81.9}, "at 600 K": {"pure": 129, "with_defects": 62.4}, "with boundaries that limit free paths to 20 nm, at 300 K": {"pure": 36.8, "with_defects": 27.1}, "with boundaries that limit free paths to 100 nm, at 300 K": {"pure": 103, "with_defects": 50.9}, "with boundaries that limit free paths to 1000 nm, at 300 K": {"pure": 227, "with_defects": 70.5}}, "below_which_half_of_the_heat_is_carried_by_relaxation_times_at_300_K": {"frequency_THz": {"pure": 5.4}, "free_path_nm": {"pure": 280}}, "mean_scattering_rates_of_phonons_at_300_K_per_ns": {"2 THz": {"by_the_defects": 9.9, "by_their_mass_alone": 7.4, "by_their_bonds_alone": 0.55, "in_the_pure_crystal": 3.2}, "3 THz": {"by_the_defects": 340, "by_their_mass_alone": 130, "by_their_bonds_alone": 3.2, "in_the_pure_crystal": 7.0}, "4 THz": {"by_the_defects": 430, "by_their_mass_alone": 550, "by_their_bonds_alone": 12, "in_the_pure_crystal": 13}, "6 THz": {"by_the_defects": 170, "by_their_mass_alone": 88, "by_their_bonds_alone": 95, "in_the_pure_crystal": 32}, "8 THz": {"by_the_defects": 110, "by_their_mass_alone": 56, "by_their_bonds_alone": 86, "in_the_pure_crystal": 63}, "12 THz": {"by_the_defects": 110, "by_their_mass_alone": 76, "by_their_bonds_alone": 61, "in_the_pure_crystal": 150}}}, "lowest_resonance": {"frequency_THz": 3.2}, "the_guest's_neighbours": [{"to": "3 N", "distance_Å": 2.0, "stretching_constant_eV_per_Å2": 16.5}, {"to": "1 N", "distance_Å": 2.24, "stretching_constant_eV_per_Å2": 5.6}], "Al's_neighbours_in_the_pure_crystal": [{"to": "3 N", "distance_Å": 1.89, "stretching_constant_eV_per_Å2": 9.0}, {"to": "1 N", "distance_Å": 1.9, "stretching_constant_eV_per_Å2": 8.2}], "principal_stiffnesses_against_moving_that_atom_alone_eV_per_Å2": {"Re": [13.0, 36.9, 36.9], "Al in the pure crystal": [20.8, 23.0, 23.0]}}, "HSE06": {"mean_conductivity_at_300_K_W_per_m_K": {"pure": 334, "1e17 per cm³": 331, "1e18 per cm³": 306, "1e19 per cm³": 224, "1e20 per cm³": 97.2, "1e21 per cm³": 24.7}, "defects_per_cm3_that_lower_it_by": {"a tenth": 1.3e+18, "half": 2.8e+19}, "with_1e20_defects_per_cm3": {"fall_at_300_K_percent": 71, "added_thermal_resistivity_at_300_K_m_K_per_kW": 7.3, "conductivity_at_300_K_with_part_of_the_scattering_W_per_m_K": {"the change of mass alone": 117, "the change of the bonds alone": 201}, "other_conductivities_W_per_m_K": {"across c, at 300 K": {"pure": 342, "with_defects": 95.5}, "along c, at 300 K": {"pure": 320, "with_defects": 101}, "at 200 K": {"pure": 712, "with_defects": 118}, "at 400 K": {"pure": 216, "with_defects": 82.2}, "at 600 K": {"pure": 127, "with_defects": 62.5}, "with boundaries that limit free paths to 20 nm, at 300 K": {"pure": 36.8, "with_defects": 27.2}, "with boundaries that limit free paths to 100 nm, at 300 K": {"pure": 102, "with_defects": 51.3}, "with boundaries that limit free paths to 1000 nm, at 300 K": {"pure": 224, "with_defects": 71.0}}, "below_which_half_of_the_heat_is_carried_by_relaxation_times_at_300_K": {"frequency_THz": {"pure": 5.3}, "free_path_nm": {"pure": 280}}, "mean_scattering_rates_of_phonons_at_300_K_per_ns": {"2 THz": {"by_the_defects": 10, "by_their_mass_alone": 7.7, "by_their_bonds_alone": 0.48, "in_the_pure_crystal": 3.3}, "3 THz": {"by_the_defects": 340, "by_their_mass_alone": 140, "by_their_bonds_alone": 2.7, "in_the_pure_crystal": 7.1}, "4 THz": {"by_the_defects": 410, "by_their_mass_alone": 530, "by_their_bonds_alone": 10, "in_the_pure_crystal": 14}, "6 THz": {"by_the_defects": 150, "by_their_mass_alone": 86, "by_their_bonds_alone": 84, "in_the_pure_crystal": 32}, "8 THz": {"by_the_defects": 110, "by_their_mass_alone": 58, "by_their_bonds_alone": 81, "in_the_pure_crystal": 65}, "12 THz": {"by_the_defects": 100, "by_their_mass_alone": 76, "by_their_bonds_alone": 55, "in_the_pure_crystal": 150}}}, "lowest_resonance": {"frequency_THz": 3.2}, "the_guest's_neighbours": [{"to": "3 N", "distance_Å": 1.99, "stretching_constant_eV_per_Å2": 17.6}, {"to": "1 N", "distance_Å": 2.23, "stretching_constant_eV_per_Å2": 5.8}], "Al's_neighbours_in_the_pure_crystal": [{"to": "3 N", "distance_Å": 1.89, "stretching_constant_eV_per_Å2": 8.8}, {"to": "1 N", "distance_Å": 1.9, "stretching_constant_eV_per_Å2": 7.9}], "principal_stiffnesses_against_moving_that_atom_alone_eV_per_Å2": {"Re": [13.6, 37.8, 37.8], "Al in the pure crystal": [20.6, 22.8, 22.8]}}, "PBEsol": {"mean_conductivity_at_300_K_W_per_m_K": {"pure": 308, "1e17 per cm³": 305, "1e18 per cm³": 283, "1e19 per cm³": 205, "1e20 per cm³": 88.3, "1e21 per cm³": 22.6}, "defects_per_cm3_that_lower_it_by": {"a tenth": 1.3e+18, "half": 2.7e+19}, "with_1e20_defects_per_cm3": {"fall_at_300_K_percent": 71, "added_thermal_resistivity_at_300_K_m_K_per_kW": 8.1, "conductivity_at_300_K_with_part_of_the_scattering_W_per_m_K": {"the change of mass alone": 110, "the change of the bonds alone": 176}, "other_conductivities_W_per_m_K": {"across c, at 300 K": {"pure": 314, "with_defects": 86.5}, "along c, at 300 K": {"pure": 297, "with_defects": 91.8}, "at 200 K": {"pure": 644, "with_defects": 106}, "at 400 K": {"pure": 201, "with_defects": 74.9}, "at 600 K": {"pure": 118, "with_defects": 57.0}, "with boundaries that limit free paths to 20 nm, at 300 K": {"pure": 35.5, "with_defects": 25.8}, "with boundaries that limit free paths to 100 nm, at 300 K": {"pure": 97.6, "with_defects": 47.6}, "with boundaries that limit free paths to 1000 nm, at 300 K": {"pure": 211, "with_defects": 65.3}}, "below_which_half_of_the_heat_is_carried_by_relaxation_times_at_300_K": {"frequency_THz": {"pure": 5.2}, "free_path_nm": {"pure": 260}}, "mean_scattering_rates_of_phonons_at_300_K_per_ns": {"2 THz": {"by_the_defects": 11, "by_their_mass_alone": 9.5, "by_their_bonds_alone": 0.72, "in_the_pure_crystal": 3.7}, "3 THz": {"by_the_defects": 250, "by_their_mass_alone": 210, "by_their_bonds_alone": 4.5, "in_the_pure_crystal": 7.8}, "4 THz": {"by_the_defects": 410, "by_their_mass_alone": 410, "by_their_bonds_alone": 20, "in_the_pure_crystal": 15}, "6 THz": {"by_the_defects": 180, "by_their_mass_alone": 72, "by_their_bonds_alone": 120, "in_the_pure_crystal": 36}, "8 THz": {"by_the_defects": 120, "by_their_mass_alone": 65, "by_their_bonds_alone": 80, "in_the_pure_crystal": 70}, "12 THz": {"by_the_defects": 100, "by_their_mass_alone": 72, "by_their_bonds_alone": 57, "in_the_pure_crystal": 180}}}, "lowest_resonance": {"frequency_THz": 3.4}, "the_guest's_neighbours": [{"to": "3 N", "distance_Å": 1.99, "stretching_constant_eV_per_Å2": 17.7}, {"to": "1 N", "distance_Å": 2.22, "stretching_constant_eV_per_Å2": 5.7}], "Al's_neighbours_in_the_pure_crystal": [{"to": "3 N", "distance_Å": 1.89, "stretching_constant_eV_per_Å2": 8.8}, {"to": "1 N", "distance_Å": 1.9, "stretching_constant_eV_per_Å2": 7.9}], "principal_stiffnesses_against_moving_that_atom_alone_eV_per_Å2": {"Re": [15.3, 37.8, 37.8], "Al in the pure crystal": [19.6, 21.8, 21.8]}}}, "agreement": "At 300 K, 1e20 of these defects per cm³ lower the mean conductivity by 71% in r²SCAN, 71% in HSE06 and 71% in PBEsol. So the methods agree closely on the added resistivity, whose largest value is 1.11 times the smallest. Beside that of the Al that it replaces, the guest's mean stiffness is 30% higher in r²SCAN, 35% higher in HSE06 and 44% higher in PBEsol. In every method the change of mass alone scatters more than that of the bonds. The lowest resonance is at 3.2 THz in r²SCAN, 3.2 THz in HSE06 and 3.4 THz in PBEsol.", "structure": {"host": {"cell_in_Å": {"r²SCAN": {"a": 3.105, "c": 4.976}, "HSE06": {"a": 3.104, "c": 4.975}, "PBEsol": {"a": 3.113, "c": 4.982}}, "sites_in_r²SCAN": [["Al", "2b", 0.3333, 0.6667, 0.0017], ["N", "2b", 0.3333, 0.6667, 0.3833]], "starting_structure": "a measured one from the Crystallography Open Database"}, "the_guest's_place_in_r²SCAN_as_fractions_of_the_cell": [0.333, 0.666, 0.919], "nearby_atoms_in_r²SCAN_in_Å_from_the_guest_with_x_along_a_and_y_in_the_plane_of_a_and_b": [["Re", 0.0, 0.0, 0.0], ["N", 1.73, -1.0, -0.22], ["N", -1.72, -1.0, -0.22], ["N", 0.0, 1.99, -0.22], ["N", 0.0, 0.0, 2.24], ["N", 0.0, 0.0, -2.59], ["Al", 1.6, -0.92, -2.09], ["Al", 0.0, 1.84, -2.09], ["Al", -1.6, -0.92, -2.1], ["Al", -1.58, 2.73, 0.44], ["Al", 1.58, -2.74, 0.44], ["Al", 3.16, 0.0, 0.44], ["Al", 1.58, 2.73, 0.44], ["Al", -3.16, 0.0, 0.44], ["Al", -1.58, -2.74, 0.44], ["Al", 1.54, -0.89, 2.86], ["Al", 0.0, 1.78, 2.86], ["Al", -1.54, -0.89, 2.86]]}, "notes": {"on all the methods": ["These values are for this defect alone, spread at random, with no clusters or precipitates. The higher concentrations may be far more than the crystal can dissolve.", "Spin–orbit coupling is left out.", "In r²SCAN, the added resistivity at 1e20 per cm³ changes by 2.1% without the finest mesh of wavevectors, by relaxation times, and by 5% if the second neighbours' own force constants come from the strain alone.", "The pure crystal's own force constants and scattering rates were calculated once beforehand, in 203 core-hours, which the runs below leave out."]}, "run_times": ["r²SCAN relaxation in VASP, 3 runs (72 to 192 atoms): 238 to 1,508 s each on 32 vCPUs (Intel Xeon).", "r²SCAN relaxation in VASP (72 atoms): 96 s on 16 vCPUs (AMD EPYC).", "r²SCAN force constants in VASP (72 atoms): 5,434 s on 16 vCPUs (AMD EPYC).", "the change in the force constants, and the supercell's stability, 4 runs: 2 s each on 4 vCPUs (AMD EPYC).", "r²SCAN force constants in VASP, 2 runs (192 atoms): 3,438 to 9,926 s each on 32 vCPUs (AMD EPYC, Intel Xeon).", "the T-matrix, and the Boltzmann equation in phono3py, 3 runs: 174 to 279 s each on 16 vCPUs (AMD EPYC, Intel Xeon).", "the scattering's phase shifts, for any resonances, 3 runs: 67 to 77 s each on 16 vCPUs (Intel Xeon).", "HSE06 relaxation in VASP (72 atoms): 1,511 s on 16 vCPUs (AMD EPYC).", "HSE06 force constants in VASP (72 atoms): 9,749 s on 16 vCPUs (AMD EPYC).", "PBEsol relaxation in VASP (72 atoms): 266 s on 16 vCPUs (Intel Xeon).", "PBEsol force constants in VASP (72 atoms): 1,075 s on 16 vCPUs (AMD EPYC)."]}